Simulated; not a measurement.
{"formula": "PdRhO4", "space_group": "Fdd2", "property": "Bader charges", "method": {"name": "r²SCAN, with Bader's analysis of the density", "program": "our DFT code", "known_error": "In our tests on over 100 crystals, our DFT code's and VASP's mean charges of an element differed by 0.01 e in the median, and by about 0.3 e at most, in perchlorates, where our DFT code's match a calculation with all the electrons."}, "notes": ["A Bader charge is not an oxidation state: in a salt it's usually smaller, and in an alloy it also counts how the atoms share the space.", "Our own script averages the atoms' charges, and gives any maximum of the density on a bond between two like atoms of a non-metal or metalloid to those atoms.", "Electrons between the atoms, as in an electride, count as an atom's unless the density has a maximum there.", "The remaining notes are on the crystal's structure and ground state.", "Without a U, r²SCAN can turn an insulating oxide or halide with moments into a metal.", "r²SCAN can give a metal moments that are too large, or that the real one lacks, and can choose the wrong order."], "caution": "The crystal's structure or ground state is in some doubt; see the notes after the results.", "structure": {"cell": {"a": 8.789, "b": 9.223, "c": 6.163}, "sites": [["Pd", "8a", 0, 0, 0], ["Rh", "8a", 0, 0, 0.5], ["O", "16b", 0.1134, 0.0841, 0.7474], ["O", "16b", 0.1192, 0.0737, 0.2515]], "relaxed_in": "r²SCAN", "starting_structure": "a calculated one from the Alexandria database"}, "values": {"mean_charges_e": {"Pd": 1.55, "Rh": 1.72, "O": -0.82}, "mean_basin_volumes_Å3": {"Pd": 10.9, "Rh": 10.6, "O": 10.2}}, "ground_state": {"method": "r²SCAN", "program": "our DFT code", "energy_above_hull_meV_per_atom": 10, "magnetic_order": "ferromagnetic"}, "notes_on_the_results": {"notes": ["The remaining notes are on the crystal's structure and ground state.", "The crystal's relaxation began in space group I4_1md with 12 atoms in the primitive cell, and didn't keep that symmetry.", "The ground state leaves out spin–orbit coupling, which is strong on Rh, and can change or remove the moments, and with them the order and any gap."]}, "run_times": {"this_property": ["Our DFT code, r²SCAN single point with Bader charges (48 atoms, 192 k-points, spin-polarised): 8.6 min on 16 vCPUs (Intel Xeon)."]}}